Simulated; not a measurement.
{"formula": "Mg3Ag", "space_group": "P6_3cm", "property": "relaxed structure and formation energy", "method": {"name": "r²SCAN", "program": "dft", "known_error": "On alloys and other crystals with few anions or none in our tests, it missed measured formation enthalpies by 0.05 eV per atom and volumes by 1.5% on average. Its competing phases and elements may have used any of our builds. Put on one zero, their energies agreed within 0.13 meV per atom in nine of ten, but about one magnetic run in fifty ended in another state."}, "notes": ["A learned potential took the relaxation's first steps, and DFT finished it. No distortion of lower symmetry was looked for, except any that an order of spins or orbitals brings, so the crystal may be unstable against one.", "The hull is built from a list of measured and predicted phases of these elements, in the same method. Most of those were relaxed by a learned potential and then loosely by DFT, which in a few left the potential's cell as it was.", "In our tests the cohesive energies of 22 transition metals missed by 0.4 eV per atom on average, and a compound carries its elements' errors in proportion.", "The states at the Fermi level are averaged over about 0.1 eV.", "A label such as Mg1 counts that element's sites, in the structure's order.", "The formation energy is relative to hcp Mg and fcc Ag."], "structure": {"cell": {"a": 8.165, "c": 8.575}, "sites": [["Mg", "2a", 0, 0, 0], ["Mg", "4b", "1/3", "2/3", 0.1322], ["Mg", "6c", 0.2814, 0, 0.2467], ["Mg", "6c", 0.3741, 0, 0.9053], ["Ag", "6c", 0.3289, 0, 0.5754]], "relaxed_in": "r²SCAN", "before_relaxation": {"source": "a calculated one from the Alexandria database", "space_group": "P6_3cm", "cell": {"a": 8.183, "c": 8.72}, "sites": [["Mg", "2a", 0, 0, 0], ["Mg", "4b", "1/3", "2/3", 0.1339], ["Mg", "6c", 0.2795, 0, 0.2475], ["Mg", "6c", 0.3746, 0, 0.9079], ["Ag", "6c", 0.3287, 0, 0.577]]}}, "values": {"formation_energy_eV_per_atom": -0.126, "energy_above_hull_meV_per_atom": 5, "cohesive_energy_eV_per_atom": 2.13, "band_gap_eV": 0.0, "states_at_fermi_level_per_eV_per_atom": 0.3, "unenhanced_sommerfeld_coefficient_mJ_per_K2_per_mol_of_atoms": 0.72, "density_g_per_cm3": 3.64, "volume_Å3_per_atom": 20.63, "magnetic_order": "none", "dimensions_of_bonding": 3, "is_polar": true, "nearest_neighbours_Å": {"Mg–Ag": 2.76}, "neighbours": {"Mg1": "3 Ag at 2.76 Å and 9 Mg (3 at 3.12 and 6 at 3.16 Å) [distorted icosahedron]", "Mg2": "3 Ag at 2.78 Å and 9 Mg (3 at 3.12, 3 at 3.22 and 3 at 3.48 Å)", "Mg3": "3 Ag (1 at 2.85 and 2 at 2.91 Å) and 8 Mg at 3.02 to 3.16 Å", "Mg4": "4 Ag (1 at 2.83, 1 at 2.85 and 2 at 3.24 Å) and 9 Mg at 3.02 to 3.48 Å", "Ag": "10 Mg at 2.76 to 3.24 Å"}, "lowest_mixture_of_other_formulas": [{"formula": "Mg26Ag7", "space_group": "Fm-3", "share_of_atoms": 0.688, "formation_energy_eV_per_atom": -0.117, "structure_is_from": "the Materials Project"}, {"formula": "Mg2Ag", "space_group": "Fd-3m", "share_of_atoms": 0.312, "formation_energy_eV_per_atom": -0.16, "structure_is_from": "Alexandria"}], "energy_above_that_mixture_meV_per_atom": 5}, "measured": ["Measured on AgMg3 (phase not stated): band gap 0 eV (metallic, no gap)."], "notes_on_the_results": {"notes": ["Another structure of this formula, one built by analogy with a form of Mg₃Au, in space group P-3c1, lies 1 meV per atom above the crystal, which counts as a tie, and has nearly the same volume.", "The relaxed crystal is itself among the listed phases, one built by analogy with a form of Mg₃Au.", "No moments survive from a start with parallel spins."]}, "run_times": {"relaxation_and_ground_state": ["The learned potential PET-MAD, first guess at the structure, which DFT may not use (24 atoms): 12 s on 4 vCPUs (Intel Xeon).", "r²SCAN single point, 2 runs (24 atoms): 31 s (100 k-points, light settings) and 59 s (3×3×3 k-mesh, spin-polarised) on 4 vCPUs (Intel Xeon).", "r²SCAN single point, 2 runs (24 atoms): 23 s (6×6×6 k-mesh) and 37 s (100 k-points, spin-polarised, light settings) on 16 vCPUs (Intel Xeon).", "r²SCAN relaxation, 2 runs (24 atoms, 4 steps): 24 s (5×5×5 k-mesh) and 24 s (6×6×6 k-mesh) on 16 vCPUs (Intel Xeon).", "r²SCAN single point with band energies (24 atoms, 5×5×5 k-mesh, bands at 58 k-points): 17 s on 16 vCPUs (AMD EPYC).", "Together these used 40 vCPU-minutes."]}}